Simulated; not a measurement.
{"material": "amorphous Hf₃₁Al₂₉Ti₂₆Ta₁₄ oxide", "family": "amorphous high-κ oxides", "design": {"base": "Al", "second": "Ta", "second_percent": 14, "third": "Ti", "third_percent": 26, "fourth": "Hf", "fourth_percent": 31, "nitrogen": 0}, "nominal_atomic_percent": {"Al": 9.91, "Hf": 10.6, "O": 65.81, "Ta": 4.79, "Ti": 8.89}, "method": "One cell of this glass, which learned potentials quenched from the melt and DFT then relaxed. One cell's values scatter about the glass's. Springs kept the hot anions from pairing. So fast a quench leaves more disorder than a real glass has, and the composition may really crystallise or unmix. VASP then calculated the cells in r²SCAN+rVV10 at one k-point, without spin. A cell counts as relaxed if no force is over 0.15 eV/Å. A learned potential proposes how the ions follow a strain or a field, and directions in which it slides are pinned. That can leave one cell's modulus a fifth too high. The moduli are Voigt's averages, an upper bound. Neighbours are counted within 1.32 times the cation's usual distance to its three nearest anions, and their means are over the cations. The mean bond length averages each kind of bond's median. The formation energy is from the elements' crystals and molecules, whose runs had their own cutoff and k-meshes, with no correction. The electrons' responses are plain r²SCAN's. The spectrum is of independent electrons on a finer mesh, with the empty bands raised by HSE06's shift. Tauc's line is fitted where α is 30,000 to 200,000 per cm, and no gap is given where it ends well below the cells' lowest transitions. The index is at 633 nm, from ε∞ in a finite field, with that spectrum's dispersion.", "check_against_measurements": {"summary": "Against measurements on dense films and bulk glasses of oxides and oxynitrides, this method's mean error, and its root-mean-square error in a change, were: density 1% low and 5% (45 cases); Young's modulus 18% low and 21% (29 cases); index 1% high and 3% (34 cases); dielectric constant κ 3% low and 37% (76 cases); Tauc gap 13% low and 23% (31 cases, and 1 with no value). Over amorphous materials of all sorts, they were 1% high and 2% for 50 bond lengths, and 1% high and 13% for 53 coordination numbers. No formation energy or thermal conductivity was compared.", "properties": {"density": {"bar": "met", "least_change_taken_as_resolved": "12%"}, "Young's modulus": {"bar": "missed, with an error in a change of 21% (23% among films), against a bar of 11% and 64% for predicting no change", "least_change_taken_as_resolved": "26%"}, "refractive index": {"bar": "missed, with an error in a change of 4.1% among films, against a bar of 3.5% and 19% for predicting no change", "least_change_taken_as_resolved": "7%"}, "dielectric constant κ": {"bar": "missed, with an error in a change of 37% (45% among films), against a bar of 15% and 90% for predicting no change", "least_change_taken_as_resolved": "57%"}, "Tauc gap": {"bar": "missed, with an error in a change of 23%, against a bar of 9% and 39% for predicting no change", "least_change_taken_as_resolved": "26%"}, "mean bond length": {"bar": "missed, with an error in a change of 2.7% among films, against a bar of 2% and 22% for predicting no change", "least_change_taken_as_resolved": "4%"}, "mean coordination number": {"bar": "missed, with an error in a change of 13% (15% among films), against a bar of 10% and 69% for predicting no change", "least_change_taken_as_resolved": "17%"}}}, "atoms_in_the_cell": {"Al": 9, "Hf": 10, "O": 64, "Ta": 5, "Ti": 9}, "density_g_per_cm3": 6.229, "youngs_modulus_gpa": 140.883, "mean_coordination": 5.364, "mean_bond_length_angstrom": 1.957, "formation_energy_ev_per_atom": -3.352, "static_dielectric_constant": 16.48, "refractive_index": 2.078, "tauc_gap_ev": 4.239, "bulk_modulus_gpa": 123.056, "shear_modulus_gpa": 53.805, "electronic_dielectric_constant": 4.155, "hse06_gap_between_levels_at_gamma_ev": 4.246, "failures": [], "structure_from_the_learned_potential": {"cubic_cell_side_angstrom": 10.599, "positions_angstrom": {"Al": [[5.931, 7.605, 4.99], [1.312, 9.076, 9.152], [6.768, 3.466, 1.507], [6.93, 6.676, 2.091], [1.552, 0.784, 3.915], [4.243, 1.257, 4.444], [8.849, 6.441, 4.134], [9.713, 0.04, 10.241], [10.462, 2.047, 1.786]], "Hf": [[4.228, 5.19, 6.169], [4.827, 0.902, 0.176], [4.084, 4.264, 2.451], [7.715, 10.116, 1.787], [1.365, 2.043, 9.463], [9.6, 1.246, 7.332], [3.645, 6.676, 9.763], [9.539, 8.361, 7.537], [0.89, 4.136, 4.159], [9.481, 7.143, 0.45]], "O": [[1.677, 5.801, 9.63], [2.992, 10.579, 4.504], [0.224, 3.777, 8.356], [1.92, 4.484, 2.544], [4.109, 2.516, 3.262], [10.0, 3.153, 3.14], [6.445, 8.942, 6.041], [1.023, 9.128, 7.351], [1.701, 2.322, 4.794], [3.711, 9.268, 6.841], [7.414, 6.628, 0.155], [4.423, 7.04, 1.006], [0.942, 0.034, 9.947], [9.913, 5.251, 10.349], [9.788, 2.432, 5.657], [9.248, 10.161, 8.57], [1.169, 1.379, 7.46], [1.17, 1.119, 2.336], [3.111, 1.951, 10.385], [2.777, 8.388, 9.654], [9.835, 1.796, 9.408], [8.885, 10.255, 6.214], [4.899, 10.244, 9.252], [3.978, 5.166, 4.224], [5.312, 7.645, 8.807], [9.244, 7.84, 5.379], [0.588, 10.333, 4.983], [3.966, 1.937, 6.118], [8.074, 2.507, 7.938], [7.854, 7.612, 8.205], [2.434, 8.276, 2.363], [7.868, 4.946, 8.555], [8.738, 6.541, 2.279], [7.377, 2.666, 2.926], [6.093, 5.039, 2.101], [4.209, 10.292, 1.606], [6.434, 8.487, 1.906], [10.592, 6.482, 7.272], [6.17, 0.422, 7.163], [5.145, 5.146, 9.32], [6.686, 0.756, 0.777], [2.799, 3.39, 8.314], [0.678, 6.574, 1.428], [1.872, 4.411, 6.071], [8.02, 3.408, 0.317], [5.599, 3.883, 6.752], [1.813, 7.838, 4.912], [5.169, 3.024, 0.839], [5.439, 6.623, 6.304], [8.181, 10.32, 3.786], [0.083, 5.967, 4.066], [5.401, 2.31, 9.011], [7.107, 6.939, 3.944], [10.322, 8.664, 3.021], [4.642, 8.134, 3.953], [0.588, 3.147, 0.51], [10.498, 8.017, 9.432], [8.414, 4.822, 4.818], [3.193, 4.706, 0.462], [3.053, 6.135, 7.611], [7.194, 2.004, 5.555], [8.895, 9.147, 0.493], [5.673, 0.293, 4.218], [9.322, 0.861, 1.216]], "Ta": [[1.266, 5.332, 7.789], [9.015, 3.759, 9.423], [4.314, 8.523, 2.184], [5.287, 9.265, 7.734], [8.399, 3.05, 4.449]], "Ti": [[2.35, 2.515, 6.561], [6.819, 6.387, 9.062], [2.12, 9.291, 5.804], [6.943, 0.067, 5.386], [9.61, 9.446, 4.577], [4.258, 3.586, 9.736], [1.045, 7.479, 3.167], [6.285, 2.365, 7.361], [1.209, 4.966, 0.685]]}}, "structure_relaxed_by_dft": {"cubic_cell_side_angstrom": 10.536, "positions_angstrom": {"Al": [[5.866, 7.556, 4.879], [1.246, 8.987, 9.171], [6.659, 3.056, 1.406], [6.872, 6.507, 2.062], [1.568, 0.761, 3.994], [4.303, 1.278, 4.388], [8.786, 6.382, 4.146], [9.569, 0.061, 10.217], [10.43, 2.016, 1.831]], "Hf": [[4.173, 5.317, 6.126], [4.862, 0.784, 10.501], [4.124, 4.325, 2.377], [7.574, 10.166, 1.843], [1.319, 2.012, 9.412], [9.525, 1.213, 7.318], [3.543, 6.597, 9.778], [9.363, 8.333, 7.494], [0.982, 4.178, 4.123], [9.401, 7.132, 0.526]], "O": [[1.539, 5.816, 9.568], [3.046, 0.018, 4.562], [0.171, 3.782, 8.269], [1.962, 4.561, 2.507], [4.137, 2.615, 3.298], [10.033, 3.201, 3.132], [6.519, 8.914, 5.772], [1.03, 9.043, 7.375], [1.688, 2.334, 4.823], [3.844, 9.17, 6.899], [7.363, 6.602, 0.147], [4.394, 6.818, 1.146], [0.842, 0.024, 9.916], [9.799, 5.167, 10.4], [9.662, 2.173, 5.536], [9.1, 10.114, 8.553], [1.152, 1.387, 7.411], [1.138, 1.024, 2.411], [3.118, 1.715, 10.122], [2.692, 8.332, 9.802], [9.711, 1.824, 9.352], [8.843, 10.135, 6.206], [5.451, 9.975, 9.199], [4.025, 5.278, 4.171], [5.147, 7.503, 8.88], [9.14, 7.783, 5.337], [0.657, 10.215, 5.05], [4.045, 1.938, 6.1], [7.978, 2.552, 7.791], [7.465, 7.837, 8.041], [2.428, 8.292, 2.343], [7.884, 5.109, 8.369], [8.679, 6.491, 2.314], [7.477, 2.577, 2.863], [6.118, 4.823, 2.02], [4.259, 10.192, 1.47], [6.426, 8.414, 1.944], [10.446, 6.473, 7.235], [6.159, 0.393, 6.99], [5.157, 5.075, 9.335], [6.595, 1.065, 0.926], [2.722, 3.401, 8.28], [0.677, 6.576, 1.43], [1.958, 4.445, 6.031], [7.772, 3.401, 0.119], [5.49, 3.999, 6.752], [1.918, 7.761, 4.951], [4.969, 2.945, 0.776], [5.332, 6.846, 6.376], [8.249, 10.326, 3.75], [0.11, 5.96, 4.067], [5.362, 2.246, 8.876], [6.971, 6.688, 3.925], [10.301, 8.601, 3.021], [4.563, 8.171, 3.941], [0.656, 3.07, 0.559], [10.308, 7.967, 9.388], [8.488, 4.783, 4.908], [3.102, 4.646, 0.361], [3.02, 6.14, 7.647], [7.006, 2.105, 5.425], [8.748, 9.144, 0.566], [5.717, 0.313, 3.985], [9.212, 0.919, 1.232]], "Ta": [[1.219, 5.335, 7.736], [8.879, 3.783, 9.275], [4.319, 8.455, 2.142], [5.569, 8.968, 7.607], [8.392, 3.035, 4.413]], "Ti": [[2.407, 2.505, 6.547], [6.679, 6.341, 9.033], [2.239, 9.2, 5.897], [6.927, 0.124, 5.262], [9.624, 9.39, 4.566], [4.222, 3.523, 9.651], [1.112, 7.446, 3.189], [6.167, 2.38, 7.194], [1.13, 4.937, 0.681]]}}, "run_times": ["melt and quench on the learned potential PET-MAD-S 1.6 (with VASP's single points, to correct its pressure), 6 runs (97 to 102 atoms): 4,539 to 9,510 s each on 4 vCPUs (AMD EPYC).", "r²SCAN+rVV10 relaxation in VASP, 6 runs (97 to 102 atoms): 413 to 7,412 s each on 16 vCPUs (AMD EPYC, Intel Xeon).", "r²SCAN response to a field in VASP, 4 runs (97 to 102 atoms): 606 to 1,368 s each on 16 vCPUs (AMD EPYC, Intel Xeon).", "r²SCAN+rVV10 force constants in VASP, 4 runs (97 to 102 atoms): 380 to 541 s each on 16 vCPUs (AMD EPYC).", "r²SCAN+rVV10 elastic constants in VASP, 6 runs (97 to 102 atoms): 686 to 1,830 s each on 16 vCPUs (AMD EPYC, Intel Xeon).", "HSE06 levels in VASP, 4 runs (97 to 102 atoms): 110 to 207 s each on 16 vCPUs (AMD EPYC, Intel Xeon).", "r²SCAN optical spectrum in VASP, 4 runs (97 to 102 atoms): 410 to 881 s each on 16 vCPUs (AMD EPYC)."]}